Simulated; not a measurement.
{"step": "CH3CH2CHCH2* → CH3CHCHCH2* + H*", "face": "Ir(100)", "about": "Part of a network of reactions for the thermal atomic layer deposition of Ir on itself. The slab was cut from the crystal at rev-vdW-DF2's lattice (a = 3.859 Å), and is 7.7 Å thick, with its lowest 60% of atoms held. In rev-vdW-DF2 its surface energy is 22% above that of the lowest face that was tried, (111). In rev-vdW-DF2's tests of this slab with Cl, CO and an adatom, a finer k-mesh than the energies' moved an energy of adsorption by up to 0.009 eV (0.5%), a wider cell (where the site was the same) by 0.02 eV (0.9%), and more held layers by 0.06 eV (3.3%), where the percentages are of those energies' mean size. This face is as it was cut. A real clean Ir(100) takes on a denser, nearly hexagonal top layer, which many adsorbates undo, and which wasn't calculated.", "method": "Plane-wave PAW DFT in our DFT code. rev-vdW-DF2 made the structures and vibrations, from starts that learned potentials proposed, and r²SCAN+rVV10, optB88-vdW and RPBE are single points on those structures. optB88-vdW is close kin to rev-vdW-DF2, so their agreement shows little, and RPBE has no dispersion, so it binds large fragments too weakly. A star marks what is adsorbed. Each fragment is alone in its cell on a clean face, where a film that grows is crowded and rough. Energies are electronic, with no zero-point energy unless they say so. The slab is Ir80, with its lowest 48 atoms held, in a cell of 1.19 nm² by 25 Å, with a dipole correction. Its k-mesh is 2×2 shifted for structures and 3×3 shifted for energies, which are extrapolated from a Gaussian smearing of 0.2 eV. Each energy had a search for lower electronic states. rev-vdW-DF2's also tested for a magnet, and the other methods have spin only where it found one. Wavenumbers are with the slab held still, so by the reduced mass the stretch of a bond to one of its atoms is too low, by up to about half where that atom is much the lighter. Reactants and products are each at their lowest found, and apart, from runs that aren't among those timed here. Free molecules and solids were relaxed in rev-vdW-DF2 too, in cells and meshes of their own, and each method has one cutoff for them and the slab. Atoms count as bonded within 1.22 times the sum of their covalent radii plus 0.1 Å, and hollows of different stacking aren't told apart.", "search": "The learned potential PET-MAD began 18 scans and 40 guesses with the bonds half made, and refined the lowest, which it also tried at 24 other places. Another learned potential climbed from 32 copies of the lowest tops. DFT tried 4 of the lowest paths, and a lower one may exist. Moves between sites and conformers are taken to be faster than the step. One calculator jumped between all these structures, which is the likely cause of any warning on its trajectory's energy.", "known_errors": ["Against 15 barriers of small molecules on Ru, Rh, Ir and NiAl, derived from measurements (three are those of functionals that match molecular beams, one of them RPBE), the mean absolute error was 0.41 eV (46% of the mean size) in rev-vdW-DF2, 0.50 (55%) in r²SCAN+rVV10, 0.35 (39%) in optB88-vdW and 0.16 (18%) in RPBE. On average rev-vdW-DF2 put the 7 from the gas 0.56 eV (77%) too low, the 5 splittings on the surface 0.29 eV (31%) too low and the 3 recombinations 0.28 eV (22%) too high. In rev-vdW-DF2, 29 differences between them of over 0.2 eV (0.87 on average) were 58% off, and 86% had the right sign. So rev-vdW-DF2 missed our pass mark (0.2 eV and 25%, with differences under 50% off and 85% right in sign). RPBE met it. Trends between faces are barely tested. No measured case had a halogen, a precursor or a large ligand, or was on Mo or a silicide.", "A random 162 steps were searched again on PET-MAD alone, about three times as hard and from another seed. In rev-vdW-DF2 its top was over 0.1 eV lower (about 14% of a typical barrier) in 24, and that much higher in 11. Only 10 of the lower ones were converged saddles that lead to the products, and those were at most 0.5 eV lower.", "As a test of the program alone, VASP made r²SCAN+rVV10 single points on the same structures for 1099 steps of smaller fragments without spin. Its barriers differed from our DFT code's by a mean 0.004 eV (0.6% of their mean size), and by at most 0.03."], "outcome": "The top is a saddle that was converged on DFT's forces, with a negative curvature along its mode. DFT relaxations from its two sides gave the structures before and after it. Those could stop at 0.05 eV/Å, so either may be a shelf and no true minimum.", "top_above_the_reactants_eV": {"rev-vdW-DF2": 0.29, "r²SCAN+rVV10": 0.25, "optB88-vdW": 0.38, "RPBE": 0.42, "range": "0.17 eV, 51% of their mean size (0.13 eV without RPBE)"}, "top_above_the_free_molecule_eV": {"rev-vdW-DF2": -1.49, "r²SCAN+rVV10": -1.82, "optB88-vdW": -1.36, "RPBE": -0.18, "range": "1.64 eV, 135% of their mean size (0.46 eV without RPBE)", "signs": "agree"}, "reaction_energy_eV": {"rev-vdW-DF2": -0.62, "r²SCAN+rVV10": -0.77, "optB88-vdW": -0.55, "RPBE": -0.46, "range": "0.31 eV, 52% of their mean size (0.22 eV without RPBE)", "signs": "agree"}, "rates": {"about": "By transition-state theory, at kT/h over the highest in free energy of the top and the two sides, with no tunnelling, diffusion or count of equivalent paths. Where two fragments meet, a constant is per site, and is to be multiplied by both coverages. The adsorbate's atoms vibrate harmonically on a rigid slab, with imaginary modes and those under 50 cm⁻¹ raised to that, which understates the entropy of what is loosely bound.", "°C": [200, 300, 400], "forward": {"rev-vdW-DF2_zero_point_change_to_the_top_eV": -0.12, "rev-vdW-DF2_prefactor_over_the_top_at_300_°C_per_s": "1.6e+12", "log10_rate_constant_per_s": {"rev-vdW-DF2": [10.3, 10.7, 10.9], "r²SCAN+rVV10": [10.7, 11.0, 11.3], "optB88-vdW": [9.3, 9.8, 10.2], "RPBE": [8.9, 9.6, 10.0], "range": [1.8, 1.4, 1.3], "range_without_RPBE": [1.4, 1.2, 1.1]}}, "backward": {"rev-vdW-DF2_zero_point_change_to_the_top_eV": -0.02, "rev-vdW-DF2_prefactor_over_the_top_at_300_°C_per_s": "2.5e+12", "log10_rate_constant_per_s": {"rev-vdW-DF2": [2.9, 4.6, 5.8], "r²SCAN+rVV10": [1.7, 3.6, 4.9], "optB88-vdW": [2.5, 4.3, 5.5], "RPBE": [3.2, 4.9, 6.0], "range": [1.5, 1.3, 1.1], "range_without_RPBE": [1.2, 1.0, 0.9]}}, "from_the_gas": {"about": "Of an ideal gas that is trapped at every collision, and then either leaves or takes this step, on 15 sites a nm².", "collisions_per_site_and_s_at_10_Pa": [11000.0, 9800.0, 9000.0], "log10_chance_per_collision": {"rev-vdW-DF2": [0.0, 0.0, 0.0], "r²SCAN+rVV10": [0.0, 0.0, 0.0], "optB88-vdW": [0.0, 0.0, 0.0], "RPBE": [-2.7, -3.1, -3.4], "range": [2.7, 3.1, 3.4], "range_without_RPBE": [0.0, 0.0, 0.0]}}}, "in_rev-vdW-DF2": {"apart": {"CH3CH2CHCH2*": "C to 1 Ir (×2)", "CH3CHCHCH2*": "C to 1 Ir (×3)", "H*": "H to 2 Ir"}, "along_the_path": {"before": {"eV_against_the_top_on_the_structures_mesh": -0.26, "parting_C6–H8_Å": 1.12, "bonded": "C to 1 Ir (×2)"}, "top": {"eV_against_the_top_on_the_structures_mesh": 0.0, "parting_C6–H8_Å": 1.45, "bonded": "C to 1 Ir (×3); H to 1 Ir"}, "after": {"eV_against_the_top_on_the_structures_mesh": -0.48, "parting_C6–H8_Å": 2.38, "bonded": "C to 1 Ir (×3); H to 2 Ir"}}, "at_the_top": {"bonds_to_the_slab_Å": {"C1–Ir(s)": [2.15], "C4–Ir(s)": [2.16], "C6–Ir(s)": [2.39], "H8–Ir(s)": [1.72]}, "own_bonds_Å": {"C1–C4": 1.49, "C4–C6": 1.5, "C6–C9": 1.53}, "bader_charge_e": -0.05, "bader_charges_e": {"C1": -0.12, "C4": -0.09, "C6": -0.09, "C9": 0.03}, "work_function_eV": {"clean": 5.81, "with_it": 4.99}, "d_band_centre_of_the_bonded_atoms_when_clean_eV": -2.02, "largest_move_of_a_slab_atom_Å": 0.08, "wavenumbers_cm-1": "746i 84 125 157 210 239 305 323 457 488 571 664 737 790 861 938 954 1004 1017 1028 1097 1127 1264 1288 1350 1389 1425 1440 1715 2935 2938 2960 2979 3005 3025 3029", "structure_Å": "C1 0.00 0.00 2.10; H2 0.16 -1.01 2.50; H3 0.67 0.72 2.59; C4 -1.44 0.38 2.07; H5 -2.11 -0.30 2.63; C6 -1.80 1.82 2.29; H7 -2.89 1.95 2.36; H8 -0.94 2.52 1.35; C9 -1.13 2.59 3.43; H10 -0.03 2.62 3.34; H11 -1.50 3.62 3.47; H12 -1.38 2.09 4.38; Ir(s) 0.65 -0.08 0.06; Ir(s) -2.05 -0.08 0.05; Ir(s) -2.08 2.66 0.08"}}, "notes": ["No barrier was sought between the gas and its adsorbed state."], "run_times": ["a search for a fragment's poses with the learned potential PET-MAD (92 atoms): 563 s on 16 vCPUs (AMD EPYC).", "a search for a step's saddles with the learned potential PET-MAD (92 atoms): 1,656 s on 16 vCPUs (Intel Xeon).", "rev-vdW-DF2 search for a saddle and its ends in our DFT code, with the learned potential PET-MAD choosing the steps, 2 runs (92 atoms): 1,148 to 1,221 s each on 16 vCPUs (AMD EPYC).", "rev-vdW-DF2 relaxation of a slab in our DFT code (80 atoms): 58 s on 16 vCPUs (Intel Xeon).", "rev-vdW-DF2 single point on a slab in our DFT code, with a search for lower electronic states, 3 runs (80 to 92 atoms): 29 to 641 s each on 16 vCPUs (AMD EPYC, Intel Xeon).", "r²SCAN+rVV10 single point on a slab in our DFT code, with a search for lower electronic states, 2 runs (80 to 92 atoms): 193 to 387 s each on 16 vCPUs (AMD EPYC, Intel Xeon).", "optB88-vdW single point on a slab in our DFT code, with a search for lower electronic states, 2 runs (80 to 92 atoms): 49 to 73 s each on 16 vCPUs (AMD EPYC).", "RPBE single point on a slab in our DFT code, with a search for lower electronic states, 2 runs (80 to 92 atoms): 56 to 112 s each on 16 vCPUs (AMD EPYC, Intel Xeon).", "searches for saddles and their ends with a learned potential, and not DFT (92 atoms): 38 s on one shared H100.", "rev-vdW-DF2 force constants of an adsorbate by finite differences in our DFT code, 2 runs (92 atoms): 1,041 to 1,416 s each on 16 vCPUs (AMD EPYC, Intel Xeon)."]}